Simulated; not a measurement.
{"formula": "Ta2O5", "space_group": "C2/c", "property": "point defect", "of": {"defect": "C on O's site", "site": ["O", "8f", 0.1103, 0.4452, 0.975]}, "method": {"name": "HSE06 supercell at one k-point, with the atoms relaxed from where r²SCAN left them after a search in PBEsol, and corrected for its size, with r²SCAN's changes of energy in a larger supercell of 168 atoms", "program": "VASP 6.6.1, with our DFT code for the band gap and the permittivities, and pydefect 0.10.1 for the correction", "known_error": "Only two deep acceptors' levels were checked, which were 0.06 and 0.13 eV deeper than measured; those tests had no larger supercell and no relaxation in the hybrid."}, "notes": ["In such a compound of Ta, HSE06's gap may be too wide as well as too narrow, and the levels' depths err with it.", "The remaining notes are on the crystal's structure and ground state.", "In a wide-gap oxide of Ti, V, Nb, Ta, Mo or W, the gap in r²SCAN is typically 0 to 15% below the measured edge of absorption, by our tests."], "caution": "Some of these results are doubtful; see the notes after them.", "structure": {"cell": {"a": 12.82, "b": 4.867, "c": 5.534, "beta": 103.83}, "sites": [["Ta", "8f", 0.1403, 0.2463, 0.2653], ["O", "4e", 0, 0.1032, 0.25], ["O", "8f", 0.1103, 0.4452, 0.975], ["O", "8f", 0.2049, 0.0707, 0.6276]], "relaxed_in": "r²SCAN", "starting_structure": "a calculated one from the Open Quantum Materials Database"}, "values": {"host_band_gap_eV": 4.7, "stable_charges": null, "transition_levels": [{"charges": "+4/+2", "above_valence_band_eV": 3.11, "below_conduction_band_eV": 1.6}, {"charges": "+2/-2", "above_valence_band_eV": null, "below_conduction_band_eV": null}]}, "ground_state": {"method": "r²SCAN", "program": "our DFT code", "energy_above_hull_meV_per_atom": 0, "magnetic_order": "none"}, "notes_on_the_results": {"notes": ["Charges from +4 to −2 were calculated, in a supercell of 70 atoms whose images lie 9.7 Å apart. There, at one mean-value k-point, away from Γ, VASP relaxed 147 defect structures with PBEsol, and then, with r²SCAN, the best at each charge that the defect held. A relaxation stops, often at its first step in the second functional, once it is predicted to gain under 4 meV more in the first or 8 meV in the second, and that gain is counted. One that runs out of steps may have up to 50 meV left. The size correction (after Kumagai and Oba) uses a static permittivity of 20 to 47 by axis. Each of three sites of O had its own search through the charges. The numbers here are for the site O2, on which the defect costs least in r²SCAN, to within 0.05 eV, at a charge of +4.", "VASP then relaxed the perfect cell and seven of the defect's structures in HSE06, on the same lattice. The perfect cell's atoms moved by up to 0.04 Å, which gained 0.08 eV, and the defect's structures were given the same moves beforehand. The valence-band top is the perfect cell's highest level, moved by r²SCAN's step from its k-point to the true top. The gap of 4.70 eV is HSE06's by our DFT code on r²SCAN's structure, plus the 0.01 eV by which relaxing widened it at the cell's k-point. These values leave out spin–orbit coupling, which narrows the ground state's gap by 0.04 eV.", "The study in r²SCAN has these doubts. The closed shell at a charge of 0 came out unstable beside a stable open one, from whose structure it wasn't started. So a lower form or spin of it may have been missed, and its energy and levels aren't settled. That charge may be the lowest in mid-gap, so the energy there isn't settled. The hybrid started only from its structures, so a level beside a charge of 0 isn't settled here either.", "With r²SCAN, VASP also relaxed the states that are stable or nearly so in a larger supercell, of 168 atoms whose images lie 12.8 Å apart, and corrected them likewise. That changed their energies by +0.47 eV at +4, +0.27 eV at +3, +0.14 eV at +2, +0.04 eV at +1, −0.04 eV at 0, 0.00 eV at −1 and +0.06 eV at −2. HSE06 wasn't run in that cell, and its energies at those charges are given the same changes. A still larger cell might move a level by up to as much again, either way.", "As the Fermi level rises through the gap, the defect's charge seems to go from +4 to +2, then −2. (+4/+2) lies 3.11 eV above the valence-band top and 1.60 eV below the conduction-band bottom. It takes more than one electron at once (negative U), and there the charge +3 lies 0.30 eV higher. (+2/−2) isn't settled, and came out 3.34 eV above the valence-band top and 1.36 eV below the conduction-band bottom. It takes more than one electron at once (negative U), and there the charge +1 lies 0.01 eV higher, 0 lies 0.02 eV higher and −1 lies 0.16 eV higher.", "Counting from the valence-band top, the study from r²SCAN's energies, in HSE06's gap of 4.69 eV on r²SCAN's structure, has (+4/+2) at 2.95 eV; (+2/+1) at 3.23 eV; (+1/−2) at 3.25 eV. Not all of that study's levels are settled.", "At a charge of −2, it has 2 Ta at 1.87 Å, where O had 2 Ta at 1.83 to 1.99 Å, and lies 0.4 Å off the site. At a charge of +2, it has 1 O at 1.29 Å, where O had 2 Ta at 1.83 to 1.99 Å, and lies 0.9 Å off the site, and one O atom has moved 0.9 Å towards the defect's site. At a charge of +4, it has 2 O at 1.27 to 1.32 Å, where O had 2 Ta at 1.83 to 1.99 Å, and lies 1.6 Å off the site.", "At a charge of 0 it can rearrange, but the best such structure that was found misses being stable by 0.02 eV where it comes nearest: it has 1 O at 1.46 Å and 2 Ta at 1.98 to 2.03 Å, where O had 2 Ta at 1.83 to 1.99 Å, and lies 0.8 Å off the site.", "The defect's own relaxation in HSE06 gained 0.03 eV at +4, 0.02 eV at +3, 0.02 eV at +2, 0.01 eV at +1, 0.01 eV at 0, 0.01 eV at −1 and 0.01 eV at −2.", "The following capture's numbers are only for information, and aren't settled, since one of its two states isn't counted as stable. At a charge of +2 the defect can capture a hole from the valence-band top, which frees 2.81 eV. The atoms then move, by 10.1 amu^½ Å in mass-weighted distance, and give 1.36 eV to phonons, so the emission peaks at 1.45 eV. Of that relaxation, 0.47 eV is the correction for the cell's size, mostly for the ions' polarisation beyond it. The motion and its forces are only those within the cell. By the forces that set off that motion, the phonons' mean energy is 109 meV, and so the Huang–Rhys factor is 12. That makes the band 0.91 eV wide at half its height in the cold, and 0.92 eV at 300 K. The two states' parabolas cross 0.38 eV up, which is the classical barrier to capture without light. Any error in HSE06's gap passes into these energies. This capture is at the level (+3/+2), 2.81 eV above the valence-band top and 1.90 eV below the conduction-band bottom. That isn't among the levels above, since the state at a charge of +3 misses being stable by 0.30 eV where it comes nearest. In that state, with one unpaired electron and 47% of the atoms' spin on one C, it has 2 O at 1.33 to 1.38 Å, where O had 2 Ta at 1.83 to 1.99 Å, and lies 1.5 Å off the site.", "The levels on the other sites are only for information, and are from r²SCAN's energies in the first supercell, counted from HSE06's valence-band top. On O3 it costs 0.53 eV more in mid-gap, and has (+4/0) at 2.98 eV; (0/−2) at 3.07 eV. On O1 it costs 0.23 eV more in mid-gap, and has (+4/−2) at 3.11 eV.", "No charge more positive than +4 was calculated, though it may reach one, so a level may be missing. Only the nearest neighbours are listed, so longer bonds may be left out. An element's sites are numbered in the order in which the structure lists them."]}, "run_times": {"this_property": ["Our DFT code, r²SCAN single point (14 atoms, 60 k-points): 4 s on 4 vCPUs (AMD EPYC).", "Our DFT code, HSE06 single point with band energies (14 atoms, 36 k-points, bands at 7 k-points): 61 s on 16 vCPUs (AMD EPYC).", "Our DFT code, r²SCAN single point with band energies (14 atoms, 120 k-points, bands at 4 k-points): 8 s on 4 vCPUs (AMD EPYC).", "Our DFT code, r²SCAN DFPT Γ-point phonons, permittivity and Born charges with their ground state (14 atoms, 60 k-points, 60-point k-mesh for the density and further k-points of its own for the field's response): 23 s on 16 vCPUs (AMD EPYC).", "pydefect, finite-size charge corrections, 142 runs: 1 to 3 s each on 4 vCPUs, summing to 4.9 min.", "Its runs, timed or not, include those on the perfect crystal, and the semilocal search for the defect's structures."]}}